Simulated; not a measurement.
{"formula": "In7Sb", "space_group": "Fm-3m", "property": "optical response and colour of a metal", "method": {"name": "r²SCAN", "program": "dft", "known_error": "In our tests on 21 metals, its reflectance near 633 nm missed the measured one by 4 percentage points in the median, but by 19 to 28 in copper, TiN and AuAl₂, and in an earlier test by 38 in VN."}, "notes": ["The spectrum is that of independent particles, without local fields or spin–orbit coupling. The free electrons' damping isn't calculated, but taken as 0.1 eV. The transitions between bands are smeared by 0.1 eV, and their lifetimes, which would smooth peaks and dips, are left out.", "A reflectance is a flat surface's at normal incidence, and the colour is that of its mirror reflection in daylight. They and ε are means over polarisations. The film is free-standing and has that mean ε, and the sunlight is AM1.5G. The sphere is far smaller than the wavelength, and a value for a range is a mean over photon energy.", "The lowest plasmon is taken as the first energy at which ε₁ rises through zero with an ε₂ under 2, or under 5 if that zero is sharp. The strongest peak of energy loss can lie far higher. Over 8 eV ε₁ often grazes zero, so the plasmon can be many eV wide, and another zero could have counted. Its energy hasn't been tested against measurement."], "structure": {"cell": {"a": 9.496}, "sites": [["In", "4a", 0, 0, 0], ["In", "24d", 0, 0.25, 0.25], ["Sb", "4b", 0.5, 0.5, 0.5]], "relaxed_in": "r²SCAN", "starting_structure": "a calculated one from the Alexandria database"}, "values": {"unscreened_plasma_energy_of_free_electrons_eV": 6.85, "lowest_plasmon_eV": 11.45, "interband_onset_eV": null, "reflectance_percent": {"450 nm": 84, "550 nm": 87, "633 nm": 86, "650 nm": 85}, "permittivity_at_633_nm": {"ε1": -40, "ε2": 24}, "interband_ε2": {"0.5 eV": 255, "0.75 eV": 125, "1 eV": 77, "1.25 eV": 50, "1.5 eV": 37, "2 eV": 22, "3 eV": 7.4, "5 eV": 1.3}, "plasmonic_quality_−ε1/ε2_at_633_nm": 1.6, "colour_CIELAB": {"L*": 94, "a*": -1, "b*": 1, "C*": 1}, "sunlight_absorbed_by_an_opaque_piece_percent": 14, "daylight_through_a_10_nm_film_percent": 13, "absorption_of_a_small_sphere_in_water_um2_per_um3": {"400 to 700 nm": 5.0, "700 to 1350 nm": 1.3}, "mean_interband_ε2_from_800_to_2500_nm": 94}, "ground_state": {"method": "r²SCAN", "program": "dft", "energy_above_hull_meV_per_atom": 110, "magnetic_order": "none"}, "notes_on_the_results": {"notes": ["With the transitions between bands, the lowest plasmon lies at 11.45 eV, where the mean ε₁ rises through zero and ε₂, with the free electrons' part, is 0.13.", "The mean ε₂ of the transitions between bands is already over 1 at 0.3 eV, the lowest energy that is looked at, so no onset is given. A clear window, in which it stays under 1 just above the plasmon, is looked for only where the plasmon lies under 5 eV.", "The absorption of a small sphere of it in water has no strong, clear peak between 0.5 and 5 eV, but rises to 69 μm² per μm³ by 5 eV. The sphere's plasmon needs ε₁ near −3.5 and a small ε₂."]}, "run_times": {"this_property": ["r²SCAN single point with independent-particle optics (8 atoms, 7×7×7 k-mesh, 114 bands, k·p interpolation between the k-points): 47 s on 4 vCPUs (AMD EPYC)."]}}